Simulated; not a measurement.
{"formula": "MgV4O8", "space_group": "C2", "property": "phonon spectrum", "method": {"name": "harmonic phonons by finite displacements in r²SCAN+U", "program": "Our DFT code for the forces and phonopy 4.13 for the interpolation, with our own scripts for the force constants and sums", "known_error": "In our tests of r²SCAN, 11 of 136 crystals with a measured structure had an imaginary mode, and in 7 crystals whose lowest mode was at 20i to 73i cm⁻¹, VASP's lay within 9 cm⁻¹ of it."}, "notes": ["The force constants are from frozen waves at 6 distinct wavevectors, on a superlattice that is at least 11 Å across.", "The LO–TO splitting is from Born charges and ε∞ found by perturbation theory in our DFT code with PBEsol+U, on the crystal as relaxed in PBEsol+U, with a U of 2.4 eV on V, so the longitudinal modes and the highest frequency are less sure than the rest.", "The optical frequencies at Γ are without the shift of the longitudinal modes.", "The zone's boundary is listed only where a wave doubles the cell.", "The dispersion's lines are in the reciprocal axes of the conventional cell, and run from Γ up to the wave that doubles the primitive cell. A point with * is interpolated, which is least sure for the lowest branches, and can make a real mode imaginary. At ζ = 0 the longitudinal modes have their shift for that direction.", "A negative frequency is an imaginary one.", "Wavevectors q are in the reciprocal axes of the conventional cell. After ≡ comes the shortest equivalent one.", "The remaining notes are on the crystal's structure and ground state.", "The crystal's structure is within 0.1 Å of space group Imm2.", "In our tests on oxides, the gap in r²SCAN with a U missed measured ones by 0.5 eV on average, and was about as often too wide as too narrow.", "r²SCAN+U can choose the wrong magnetic order, or give one to a crystal that really has none.", "With a U, an order of the d orbitals can distort a crystal far more than it really does."], "caution": "Some of these results are doubtful; see the notes after them.", "values": {"has_imaginary_modes": true, "most_imaginary_frequency_cm-1": -137, "most_imaginary_at": "q = (1, 0, 0) ≡ (0, 1, 0)", "highest_frequency_cm-1": 721, "optical_frequencies_at_gamma_cm-1": [122, 133, 170, 203, 231, 234, 243, 270, 292, 302, 329, 343, 350, 360, 370, 374, 392, 398, 414, 436, 440, 443, 467, 484, 495, 501, 514, 526, 549, 576, 591, 592, 604, 658, 681, 696], "highest_longitudinal_frequency_at_gamma_cm-1": 721, "frequencies_at_zone_boundary_cm-1": {"q = (1, 0, 0) ≡ (0, 1, 0)": [-137, 106, 127, 131, 148, 169, 193, 217, 238, 245, 262, 286, 286, 327, 347, 350, 369, 374, 385, 419, 420, 427, 431, 442, 460, 462, 470, 512, 523, 533, 561, 575, 575, 589, 595, 607, 631, 662, 696], "q = (1/2, 1/2, 0)": [-26, 83, 98, 137, 154, 183, 188, 198, 214, 257, 283, 294, 309, 320, 329, 352, 372, 377, 384, 394, 402, 423, 438, 442, 448, 472, 486, 498, 506, 518, 545, 561, 580, 591, 603, 631, 654, 670, 711], "q = (1/2, 1/2, 1/2)": [84, 97, 135, 158, 168, 184, 192, 207, 248, 253, 284, 286, 295, 320, 329, 357, 367, 378, 380, 404, 414, 423, 439, 444, 453, 459, 470, 502, 521, 539, 550, 560, 566, 575, 592, 634, 641, 689, 710], "q = (0, 0, 1/2)": [112, 115, 139, 147, 159, 183, 191, 233, 241, 260, 267, 300, 310, 332, 339, 356, 365, 377, 379, 391, 418, 420, 436, 442, 443, 447, 462, 522, 526, 549, 553, 557, 564, 584, 601, 631, 642, 679, 685], "q = (1, 0, 1/2)": [115, 118, 144, 149, 166, 173, 187, 227, 248, 268, 282, 296, 306, 314, 341, 350, 351, 377, 380, 389, 413, 422, 434, 438, 445, 452, 465, 515, 534, 539, 554, 567, 568, 588, 595, 629, 632, 685, 686]}, "dispersion_cm-1": {"(ζ, 0, 0)": {"ζ = 0": [0, 0, 0, 122, 133, 170, 203, 231, 234, 243, 270, 295, 302, 329, 346, 350, 360, 374, 376, 392, 398, 419, 437, 443, 467, 484, 487, 501, 513, 526, 549, 556, 585, 591, 603, 637, 658, 681, 696], "ζ = 1/2*": [24, 106, 128, 148, 151, 174, 186, 186, 214, 258, 276, 285, 299, 321, 339, 347, 372, 376, 391, 397, 414, 421, 433, 442, 447, 469, 491, 495, 516, 531, 535, 563, 587, 592, 607, 619, 649, 668, 699], "ζ = 1": [-137, 106, 127, 131, 148, 169, 193, 217, 238, 245, 262, 286, 286, 327, 347, 350, 369, 374, 385, 419, 420, 427, 431, 442, 460, 462, 470, 512, 523, 533, 561, 575, 575, 589, 595, 607, 631, 662, 696]}, "(0, ζ, 0)": {"ζ = 0": [0, 0, 0, 122, 133, 170, 209, 231, 234, 243, 270, 292, 305, 329, 343, 351, 370, 370, 392, 398, 414, 436, 440, 443, 462, 475, 486, 495, 512, 514, 540, 560, 576, 592, 604, 624, 662, 681, 721], "ζ = 1/2*": [61, 82, 114, 130, 132, 173, 194, 197, 207, 248, 262, 275, 293, 334, 344, 346, 373, 389, 394, 398, 419, 434, 444, 451, 455, 469, 476, 499, 508, 519, 551, 568, 569, 591, 599, 619, 654, 674, 713], "ζ = 1": [-137, 106, 127, 131, 148, 169, 193, 217, 238, 245, 262, 286, 286, 327, 347, 350, 369, 374, 385, 419, 420, 427, 431, 442, 460, 462, 470, 512, 523, 533, 561, 575, 575, 589, 595, 607, 631, 662, 696]}, "(0, 0, ζ)": {"ζ = 0": [0, 0, 0, 123, 133, 170, 203, 234, 237, 243, 270, 295, 302, 330, 348, 350, 360, 373, 374, 392, 398, 414, 436, 443, 467, 484, 489, 501, 513, 526, 549, 562, 591, 591, 596, 631, 658, 682, 696], "ζ = 1/4*": [70, 77, 125, 141, 150, 165, 199, 217, 237, 252, 264, 303, 314, 328, 342, 351, 358, 377, 388, 392, 404, 417, 437, 445, 451, 464, 471, 505, 526, 532, 549, 564, 581, 592, 600, 622, 652, 682, 693], "ζ = 1/2": [112, 115, 139, 147, 159, 183, 191, 233, 241, 260, 267, 300, 310, 332, 339, 356, 365, 377, 379, 391, 418, 420, 436, 442, 443, 447, 462, 522, 526, 549, 553, 557, 564, 584, 601, 631, 642, 679, 685]}}, "density_of_states": {"bin_width_cm-1": 40, "percent_of_modes": [0, 1, 3, 6, 7, 5, 5, 6, 7, 9, 9, 10, 5, 7, 8, 4, 3, 4, 0], "percent_imaginary": 0.4}, "mean_frequency_cm-1": null, "zero_point_energy_meV_per_atom": null, "vibrational_entropy_J_per_K_mol_atoms": null, "isochoric_heat_capacity_J_per_K_mol_atoms": null}, "structure": {"cell": {"a": 8.502, "b": 7.995, "c": 5.974, "beta": 134.23}, "sites": [["Mg", "2a", 0, 0, 0], ["V", "4c", 0.0001, 0.6096, 0.7513], ["V", "4c", 0.2424, 0.8826, 0.7447], ["O", "4c", 0.0023, 0.8635, 0.7278], ["O", "4c", 0.0034, 0.3893, 0.2258], ["O", "4c", 0.2076, 0.6189, 0.2069], ["O", "4c", 0.222, 0.631, 0.7202]], "relaxed_in": "r²SCAN+U (U = 1 eV on V)", "starting_structure": "a calculated one from the Materials Project"}, "ground_state": {"method": "r²SCAN+U", "program": "our DFT code", "energy_above_hull_meV_per_atom": 83, "magnetic_order": "antiferromagnetic"}, "notes_on_the_results": {"notes": ["There are imaginary modes at 2 of the 6 wavevectors that were calculated. The lowest calculated mode is 137i cm⁻¹ at the zone-boundary point q = (1, 0, 0) ≡ (0, 1, 0). It has 53% of its kinetic energy on O and 46% on V. O moves furthest. So the crystal would distort at 0 K, unless zero-point motion prevents it. Heat can make such a structure stable, which harmonic phonons can't show.", "The sums over the modes don't count as values, since they need every mode to be real. With every imaginary mode, which is 0.4% of all, taken as a real one of the same size, the sums over the zone give a mean frequency of 391 cm⁻¹, a zero-point energy of 72.7 meV per atom, and at 298 K an entropy of 16.1 and a heat capacity of 18.3 J/(K·mol of atoms).", "The forces are those of its calculated antiferromagnetic order at 0 K.", "Its d or f orbitals are ordered, and how its modes split depends on which of their states the search found.", "The remaining notes are on the crystal's structure and ground state.", "The crystal's relaxation began in space group Imm2 with 13 atoms in the primitive cell, and didn't keep that symmetry.", "Another structure of this formula, one from the Materials Project in space group C2/m, lies 16 meV per atom below the crystal."]}, "run_times": {"this_property": ["Our DFT code, r²SCAN+U single point, 179 runs (spin-polarised): from 52 s (26 atoms, 192 k-points) to 7.7 min (52 atoms, 96 k-points) on 16 vCPUs (AMD EPYC), summing to 8.2 h.", "Our DFT code, PBEsol+U single point, 2 runs (26 atoms, 32 k-points, spin-polarised): 23 to 29 s each on 4 vCPUs (AMD EPYC).", "Our DFT code, PBEsol+U single point (26 atoms, 192 k-points, spin-polarised): 44 s on 16 vCPUs (AMD EPYC).", "Our DFT code, PBEsol+U search for the lowest filling of the orbitals (26 atoms, 8 k-points, spin-polarised, light settings): 2.0 min on 4 vCPUs (AMD EPYC).", "Our DFT code, PBEsol+U relaxation, 2 runs (26 atoms, spin-polarised): 30 s (147 k-points, 2 steps) and 68 s (72 k-points, 11 steps) on 16 vCPUs (AMD EPYC).", "Our DFT code, PBEsol+U single point with band energies, 2 runs (26 atoms, 147 k-points, spin-polarised): 44 s (bands at 30 k-points) and 1.9 min (bands at 150 k-points) on 16 vCPUs (AMD EPYC).", "Our DFT code, PBEsol+U DFPT permittivity and Born charges with their ground state (26 atoms, 72 k-points, 288-point k-mesh for the field's response in a reduced basis, spin-polarised): 11 min on 16 vCPUs (AMD EPYC).", "phonopy, phonon spectrum and thermal properties from given force constants (13 atoms): 10 s on 4 vCPUs (AMD EPYC).", "phonopy, phonon density of states from given force constants (13 atoms): 5 s on 4 vCPUs (AMD EPYC).", "phonopy, phonon dispersion from given force constants (13 atoms): 3 s on 4 vCPUs (AMD EPYC).", "Together these used 136 vCPU-hours."]}}